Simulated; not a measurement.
{"formula": "Ca2AuSn", "space_group": "P4/mmm", "property": "plasma frequency and Fermi velocity", "method": {"name": "r²SCAN", "program": "The DFT code and BoltzTraP2 26.3.1", "known_error": "In our tests on 28 metals, its plasma frequencies missed the measured ones by 13% in the median and were mostly too high, most of all in the magnets Fe and FeSn, at 1.7 and 2.6 times the measured."}, "notes": ["BoltzTraP2 interpolated the bands from 469 irreducible k-points. The sums over the Fermi surface are at 300 K, without spin–orbit coupling. The plasma frequency is Drude's, unscreened. All electrons are taken to have one mean free path λ, which isn't calculated. Correlations that make electrons heavier are left out."], "caution": "The crystal's structure or ground state is in some doubt; see the notes after the results.", "values": {"plasma_frequency_eV": 4.36, "rms_fermi_velocity_1e5_m_per_s": 6.74, "resistivity_times_mean_free_path_1e-16_ohm_m2": 19.4, "lowest_plasma_frequency_eV": 3.29, "highest_plasma_frequency_eV": 5.95, "resistivity_times_mean_free_path_along_best_axis_1e-16_ohm_m2": 12.1, "resistivity_times_mean_free_path_along_worst_axis_1e-16_ohm_m2": 27.7}, "structure": {"cell": {"a": 5.388, "c": 3.571}, "sites": [["Ca", "2e", 0, 0.5, 0.5], ["Au", "1a", 0, 0, 0], ["Sn", "1c", 0.5, 0.5, 0]], "relaxed_in": "r²SCAN", "starting_structure": "a calculated one from the Alexandria database"}, "ground_state": {"method": "r²SCAN", "program": "dft", "energy_above_hull_meV_per_atom": 55, "magnetic_order": "none"}, "notes_on_the_results": {"notes": ["The plasma frequency is 3.29 eV in the ab plane and 5.95 along c, with a root mean square of 4.36. On their own k-mesh, these sums have 0.41 states per eV and atom at the Fermi level.", "The resistivity times λ is 27.7 × 10⁻¹⁶ Ω m² in the ab plane and 12.1 along c, with a harmonic mean of 19.4.", "The remaining notes are on the crystal's structure and ground state.", "Another structure of this formula, one from Alexandria in space group P4/mmm too but with its atoms arranged differently, lies 19 meV per atom below the crystal."]}, "run_times": {"this_property": ["r²SCAN single point with band energies, 5 runs (4 atoms, 400 k-points): from 12 s (bands at 469 k-points) to 21 s (bands at 195 k-points) on 4 vCPUs (Intel Xeon), summing to 73 s.", "BoltzTraP2, band interpolation and Boltzmann transport, 3 runs (4 atoms, 3 bands): from 6 s (469 irreducible k-points) to 8 s (195 irreducible k-points) on 4 vCPUs (AMD EPYC), summing to 22 s.", "Together these used 6.3 vCPU-minutes."]}}